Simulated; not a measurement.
{"formula": "SrIr2CuGa4", "space_group": "R-3m", "property": "orbital make-up of the electronic states", "method": {"name": "r²SCAN, with Löwdin's projections of the states", "program": "our DFT code", "known_error": "In our tests on 61 crystals, our DFT code and VASP agreed within 0.05 eV on a centre and 1 point on a share nine times in ten, but another choice of orbitals often changes a share by 10 to 60% of itself, and typically moves a centre by 0.1 eV, or by 0.3 for an early metal's d and 0.7 for a metal's p."}, "notes": ["Our DFT code projects the states on free atoms' orbitals, made orthogonal by Löwdin's method, and our own script averages over energy, so counts and shares are approximate.", "A shell's centre is the mean energy of the middle 80% of its filled states, over all its element's atoms, and its marks are the means around their 10% and 90% points. Its count includes its share of the bonds, so a formally empty shell has one too.", "Energies are from the Fermi level, and states are counted down to −12 eV, or −17 for Ga 4s and Ga 4p. A shell may have gaps between its marks, so its centre is a mean and needn't be a level. Weight in a distant band can pull a mark far out, and the centre too.", "Densities of states are of both spins, and are converged to about 5%, except beside narrow peaks and in dips. Those at the Fermi level are averaged over about 0.1 eV, so beside a steep edge they take in its tail.", "The rest of the states lies in shells that aren't named, such as most elements' outer s, or in no orbital, as between the atoms. Most metals' empty p shells aren't projected on, so their neighbours' counts and shares take in part of that weight.", "The empty d shell of Sr is projected on for the shares, and not for the counts.", "The d shell of Sr is wide enough to take in part of the neighbours' states, so its weight at the Fermi level can be too high.", "These states are calculated without spin–orbit coupling, which would split Ir 5d."], "structure": {"cell": {"a": 4.238, "c": 27.689}, "sites": [["Sr", "3a", 0, 0, 0], ["Ir", "6c", 0, 0, 0.2249], ["Cu", "3b", 0, 0, 0.5], ["Ga", "6c", 0, 0, 0.1322], ["Ga", "6c", 0, 0, 0.4076]], "relaxed_in": "r²SCAN", "starting_structure": "a calculated one from the Alexandria database"}, "values": {"filled_shells": {"Ir 5d": {"electrons_per_atom": 8.2, "centre_eV": -2.9, "lower_mark_eV": -5.4, "upper_mark_eV": -1.2}, "Cu 3d": {"electrons_per_atom": 9.7, "centre_eV": -3.73, "lower_mark_eV": -5.1, "upper_mark_eV": -2.5}, "Ga 4s": {"electrons_per_atom": 1.2, "centre_eV": -6.88, "lower_mark_eV": -10.0, "upper_mark_eV": -2.2}, "Ga 4p": {"electrons_per_atom": 2.3, "centre_eV": -3.77, "lower_mark_eV": -8.4, "upper_mark_eV": -0.7}}, "states_at_the_fermi_level_per_eV_per_atom": 0.5, "mean_states_per_eV_per_atom_in_ranges_from_the_fermi_level": {"−1.5 to 0 eV": 0.39, "−0.3 to 0 eV": 0.39, "0 to 0.3 eV": 0.37, "0 to 1.5 eV": 0.38}, "shares_at_the_fermi_level_percent": {"Ir 5d": 39, "Ga 4p": 35, "Sr 4d": 11, "Ga 4s": 5, "Cu 3d": 3, "the rest": 6}, "states_at_the_fermi_level_per_eV_per_atom_of_its_element": {"Sr 4d": 0.46, "Ir 5d": 0.79, "Cu 3d": 0.13, "Ga 4s": 0.052, "Ga 4p": 0.35}}, "ground_state": {"method": "r²SCAN", "program": "our DFT code", "energy_above_hull_meV_per_atom": 103, "magnetic_order": "none"}, "notes_on_the_results": {"notes": ["Within 1.5 eV of the Fermi level the density of states, per eV and atom and averaged over about 0.1 eV, is highest (0.50) at −0.45 eV. Within 1.5 eV of the Fermi level it is lowest (0.27) at −1.45 eV."]}, "run_times": {"this_property": ["Our DFT code, r²SCAN single point with density of states, 2 runs (8 atoms, 10×10×10 k-mesh, 18×18×18 k-mesh for the density of states): 29 to 33 s each on 16 vCPUs (AMD EPYC).", "Of these, the runs added for the analysis of the shells (methods run: r²SCAN) used 8.8 vCPU-minutes.", "Of these, the runs added for the analysis of the Fermi level (methods run: r²SCAN) used 7.7 vCPU-minutes.", "A calculation may also rest on runs that weren't added for it."]}}